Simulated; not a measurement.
{"formula": "Rb3NaU3Te8", "space_group": "R-3m", "property": "magnetic ground state among collinear orders", "method": {"name": "r²SCAN+rVV10", "program": "dft", "known_error": "On compounds of Ce, Yb and the actinides in our tests, it told rightly whether a magnet has a net moment or is an antiferromagnet in 29 of 41, and gave moments to 30 of 43 that have no magnetic order. Its competing phases and elements may have used any of our builds. Put on one zero, their energies agreed within 0.13 meV per atom in nine of ten, but about one magnetic run in fifty ended in another state."}, "notes": ["The moments are spins alone, and a site's is that within a sphere whose radius is about 0.4 of its atom's shortest bond.", "A label such as Te1 counts that element's sites, in the structure's order.", "The values with spin–orbit coupling rest on a further run, with no atom moved and the spins started along c. All the others leave it out. A small change in an actinide's spin doesn't show that the coupling matters little.", "A partly filled 5f shell has several states in r²SCAN, and a calculation can end in one that is up to 0.1 eV per atom above the lowest, with another gap and another ranking of the magnetic orders.", "The moments on uranium are the spins alone, without the orbital moment, which opposes the spin and is usually as large or larger. The real moments on uranium, and their order, may be quite different, or they may vanish."], "caution": "Some of these results are doubtful; see the notes after them.", "structure": {"cell": {"a": 9.013, "c": 25.216}, "sites": [["Rb", "9d", 0.5, 0, 0.5], ["Na", "3a", 0, 0, 0], ["U", "9e", 0.5, 0, 0], ["Te", "6c", 0, 0, 0.2649], ["Te", "18h", 0.1561, 0.8439, 0.5991]], "relaxed_in": "r²SCAN+rVV10", "starting_structure": "a calculated one from the Alexandria database"}, "values": {"magnetic_order": "antiferromagnetic", "kind_of_order_is_decided_in_this_method": false, "net_moment_μB_per_formula_unit": 0.0, "site_moments_μB": {"U": [2.19, -2.19], "Te1": [0.07, -0.07], "Te2": [0.11, -0.11]}, "with_spin_orbit": {"sizes_of_spin_moments_μB": {"U": 2.04}}, "without_it_on_the_same_k_points": {"sizes_of_spin_moments_μB": {"U": 2.19}}, "list_of_orders": [{"order": "the ground state's order (spins opposed in none of the U–U pairs at 4.51 Å and all at 8.80 Å)", "energy_meV_per_magnetic_atom": -0.3}, {"order": "parallel spins", "energy_meV_per_magnetic_atom": 0}, {"order": "spins opposed in 1/3 of the U–U pairs at 4.51 Å and 5/6 at 8.80 Å", "energy_meV_per_magnetic_atom": 16.7}, {"order": "spins opposed in 1/3 of the U–U pairs at 4.51 Å and 2/3 at 8.80 Å", "energy_meV_per_magnetic_atom": 16.7}]}, "ground_state": {"method": "r²SCAN+rVV10", "program": "dft", "energy_above_hull_meV_per_atom": 36}, "notes_on_the_results": {"notes": ["By their coarse meshes of k-points, the list's energies can be several meV off.", "The magnetic order is undecided, since the lowest states are too close to rank with confidence. One of them has a net moment of 6.0 μB per formula unit, and the values are for another. Spins are parallel out to 7.81 Å, and opposed in all of the U–U pairs at 8.80 Å and in none at 9.01 Å. The spins form alternating (001) layers, 8.4 Å apart.", "This is the lowest state found from seven collinear starts. The list's distances and energies, per U, are from rougher runs with fewer k-points, on the structure relaxed from parallel spins. With the full k-points, and relaxed only where that promised a gain, this state lies 0.3 meV per U below parallel spins. Relaxing this order promised next to no gain, so its structure is the one to which the parallel start relaxed. The list leaves out further states, from +32 up.", "The ground state's band edges weren't searched for again with spin–orbit coupling, so its gap with that may be too wide.", "In r²SCAN+rVV10, a gap as narrow as this crystal's is often half the real one, or less."]}}